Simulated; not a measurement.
{"formula": "C12H8AgF3N2O4S", "space_group": "P-1", "property": "electric field gradients and quadrupole couplings", "method": {"name": "r²SCAN+rVV10", "program": "dft", "known_error": "In our tests on 74 crystals, 83 quadrupole couplings of various elements lay typically 10% from the measured ones, and within 25% four times in five, though small ones can be far off."}, "notes": ["The gradients are for atoms at rest. Vzz is the tensor's principal value of largest size. A coupling is the size of eQVzz/h, for the isotope's tabulated quadrupole moment Q (Stone, IAEA, INDC(NDS)-0833, 2021). A site's number counts its element's sites in the structure's order.", "Our tests had no ²H, and no ¹⁴N in a molecule. Where water or a CH₃, NH₃ or NH₄ group turns, a measured coupling is an average, and can be far smaller.", "The remaining notes are on the crystal's structure and ground state.", "r²SCAN+rVV10 puts Cu's and Ag's filled d levels too high, so such a compound's gap is typically 0.6 to 1.1 eV too narrow, and can close."], "caution": "Some of these results are doubtful; see the notes after them.", "values": {"sites": {"Ag": {"Vzz_1e21_V_per_m2": -18.3, "asymmetry": 0.19}, "C1": {"Vzz_1e21_V_per_m2": 2.04, "asymmetry": 0.97}, "C2": {"Vzz_1e21_V_per_m2": 3.1, "asymmetry": 0.07}, "C3": {"Vzz_1e21_V_per_m2": 3.59, "asymmetry": 0.16}, "C4": {"Vzz_1e21_V_per_m2": 2.95, "asymmetry": 0.82}, "C5": {"Vzz_1e21_V_per_m2": 3.29, "asymmetry": 0.32}, "C6": {"Vzz_1e21_V_per_m2": 4.18, "asymmetry": 0.11}, "C7": {"Vzz_1e21_V_per_m2": 4.64, "asymmetry": 0.07}, "C8": {"Vzz_1e21_V_per_m2": 3.07, "asymmetry": 0.86}, "C9": {"Vzz_1e21_V_per_m2": 2.97, "asymmetry": 0.85}, "C10": {"Vzz_1e21_V_per_m2": 3.47, "asymmetry": 0.16}, "C11": {"Vzz_1e21_V_per_m2": 3.49, "asymmetry": 0.09}, "C12": {"Vzz_1e21_V_per_m2": -4.04, "asymmetry": 0.03}, "O1": {"Vzz_1e21_V_per_m2": 11.6, "asymmetry": 0.3, "isotope": "17O", "quadrupole_coupling_size_MHz": 7.2, "highest_NQR_line_MHz": 2.12}, "O2": {"Vzz_1e21_V_per_m2": 11.6, "asymmetry": 0.28, "isotope": "17O", "quadrupole_coupling_size_MHz": 7.17, "highest_NQR_line_MHz": 2.12}, "O3": {"Vzz_1e21_V_per_m2": -18.5, "asymmetry": 0.33, "isotope": "17O", "quadrupole_coupling_size_MHz": 11.4, "highest_NQR_line_MHz": 3.36}, "O4": {"Vzz_1e21_V_per_m2": 11.9, "asymmetry": 0.33, "isotope": "17O", "quadrupole_coupling_size_MHz": 7.35, "highest_NQR_line_MHz": 2.16}, "N1": {"Vzz_1e21_V_per_m2": -6.87, "asymmetry": 0.2, "Vzz_axis": "at 57° to its shortest bond (to C)", "isotope": "14N", "quadrupole_coupling_size_MHz": 3.4, "highest_NQR_line_MHz": 2.72}, "N2": {"Vzz_1e21_V_per_m2": -7.17, "asymmetry": 0.3, "Vzz_axis": "at 59° to its shortest bond (to C)", "isotope": "14N", "quadrupole_coupling_size_MHz": 3.54, "highest_NQR_line_MHz": 2.92}, "H1": {"Vzz_1e21_V_per_m2": 2.87, "asymmetry": 0.02, "isotope": "2H", "quadrupole_coupling_size_MHz": 0.198, "highest_NQR_line_MHz": 0.15}, "H2": {"Vzz_1e21_V_per_m2": 2.84, "asymmetry": 0.06, "isotope": "2H", "quadrupole_coupling_size_MHz": 0.197, "highest_NQR_line_MHz": 0.151}, "H3": {"Vzz_1e21_V_per_m2": 2.79, "asymmetry": 0.07, "isotope": "2H", "quadrupole_coupling_size_MHz": 0.193, "highest_NQR_line_MHz": 0.148}, "H4": {"Vzz_1e21_V_per_m2": 2.82, "asymmetry": 0.03, "isotope": "2H", "quadrupole_coupling_size_MHz": 0.195, "highest_NQR_line_MHz": 0.148}, "H5": {"Vzz_1e21_V_per_m2": 2.82, "asymmetry": 0.07, "isotope": "2H", "quadrupole_coupling_size_MHz": 0.195, "highest_NQR_line_MHz": 0.15}, "H6": {"Vzz_1e21_V_per_m2": 2.81, "asymmetry": 0.06, "isotope": "2H", "quadrupole_coupling_size_MHz": 0.194, "highest_NQR_line_MHz": 0.149}, "H7": {"Vzz_1e21_V_per_m2": 2.9, "asymmetry": 0.05, "isotope": "2H", "quadrupole_coupling_size_MHz": 0.2, "highest_NQR_line_MHz": 0.153}, "H8": {"Vzz_1e21_V_per_m2": 2.86, "asymmetry": 0.03, "isotope": "2H", "quadrupole_coupling_size_MHz": 0.197, "highest_NQR_line_MHz": 0.15}, "S": {"Vzz_1e21_V_per_m2": 2.79, "asymmetry": 0.15, "isotope": "33S", "quadrupole_coupling_size_MHz": 4.69, "highest_NQR_line_MHz": 2.35}, "F1": {"Vzz_1e21_V_per_m2": 27.4, "asymmetry": 0.01}, "F2": {"Vzz_1e21_V_per_m2": 27.3, "asymmetry": 0.01}, "F3": {"Vzz_1e21_V_per_m2": 27.2, "asymmetry": 0.02}}}, "structure": {"cell": {"a": 8.78, "b": 8.995, "c": 9.994, "alpha": 91.5, "beta": 73.75, "gamma": 64.61}, "sites": [["Ag", "2i", 0.0923, 0.0513, 0.2114], ["C", "2i", 0.0043, 0.5654, 0.7816], ["C", "2i", 0.0141, 0.2702, 0.483], ["C", "2i", 0.0067, 0.5735, 0.1686], ["C", "2i", 0.0191, 0.1702, 0.5866], ["C", "2i", 0.1413, 0.6535, 0.5528], ["C", "2i", 0.1563, 0.5519, 0.0594], ["C", "2i", 0.1614, 0.536, 0.6572], ["C", "2i", 0.2625, 0.2574, 0.0511], ["C", "2i", 0.2693, 0.7821, 0.3801], ["C", "2i", 0.2863, 0.679, 0.4808], ["C", "2i", 0.287, 0.3905, 0.0001], ["C", "2i", 0.4729, 0.8638, 0.7175], ["O", "2i", 0.1357, 0.0457, 0.858], ["O", "2i", 0.2488, 0.7436, 0.8039], ["O", "2i", 0.3023, 0.4113, 0.6355], ["O", "2i", 0.3276, 0.8621, 0.9826], ["N", "2i", 0.1213, 0.2777, 0.1595], ["N", "2i", 0.1189, 0.8576, 0.3467], ["H", "2i", 0.1013, 0.3037, 0.7845], ["H", "2i", 0.1298, 0.2881, 0.432], ["H", "2i", 0.1375, 0.1081, 0.6168], ["H", "2i", 0.1691, 0.6584, 0.0206], ["H", "2i", 0.3595, 0.1297, 0.0051], ["H", "2i", 0.379, 0.8069, 0.3251], ["H", "2i", 0.4066, 0.3666, 0.9149], ["H", "2i", 0.4095, 0.6237, 0.5048], ["S", "2i", 0.2735, 0.8806, 0.8566], ["F", "2i", 0.3938, 0.2912, 0.3084], ["F", "2i", 0.4383, 0.8991, 0.5968], ["F", "2i", 0.4705, 0.0298, 0.2438]], "relaxed_in": "r²SCAN+rVV10", "starting_structure": "a measured one from the Crystallography Open Database"}, "ground_state": {"method": "r²SCAN+rVV10", "program": "dft", "energy_above_hull_meV_per_atom": 317, "magnetic_order": "none"}, "notes_on_the_results": {"notes": ["By Löwdin's projections, N1's p orbital along the axis of Vzz holds 1.56 electrons, and the two across it 1.19 each on average; N2's p orbital along the axis of Vzz holds 1.57 electrons, and the two across it 1.18 each on average. These counts move charge from anions to cations, so they compare only between sites with like neighbours, and to about 0.03 electron. In our tests such counts followed large changes of a gradient, but not always those of about 10%.", "Where the asymmetry is near 1, Vzz's sign and axis say little.", "The remaining notes are on the crystal's structure and ground state.", "Its volume ends 8% smaller than in the measured structure from which it began. The calculation leaves out thermal and zero-point expansion."]}, "run_times": {"this_property": ["r²SCAN+rVV10 single point with electric field gradients (62 atoms, 60 k-points): 17 s on 16 vCPUs (AMD EPYC).", "r²SCAN+rVV10 single point (62 atoms, 60 k-points): 30 s on 16 vCPUs (AMD EPYC).", "Together these used 13 vCPU-minutes."]}}